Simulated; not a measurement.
{"formula": "ZnIn14Sn", "space_group": "P4/mmm", "property": "electric field gradients and quadrupole couplings", "method": {"name": "r²SCAN", "program": "dft", "known_error": "In our tests on 74 crystals, 83 quadrupole couplings of various elements lay typically 10% from the measured ones, and within 25% four times in five, though small ones can be far off."}, "notes": ["Spin–orbit coupling is left out, which can move the gradients at and beside In and Sn. In our tests it moved some heavy elements' by next to nothing, and Bi's in Bi₂Se₃ by over half.", "The remaining notes are on the crystal's structure and ground state.", "r²SCAN puts grey tin, the reference for Sn, about 0.1 eV per atom too far below white tin, the metal (against the real difference in Mehl et al., arXiv:2010.07168). So a metal's formation energy can be about 0.1 eV too high for each Sn atom, as our fit to measured intermetallics also finds, with a wide scatter. That changes its energy above the hull only where elemental Sn is a competing phase."], "caution": "Some of these results are doubtful; see the notes after them.", "structure": {"cell": {"a": 6.788, "c": 8.926}, "sites": [["Zn", "1a", 0, 0, 0], ["In", "1b", 0, 0, 0.5], ["In", "1d", 0.5, 0.5, 0.5], ["In", "2e", 0, 0.5, 0.5], ["In", "2f", 0, 0.5, 0], ["In", "8r", 0.2434, 0.2434, 0.2427], ["Sn", "1c", 0.5, 0.5, 0]], "relaxed_in": "r²SCAN", "starting_structure": "a calculated one from the Alexandria database"}, "values": {"sites": null}, "ground_state": {"method": "r²SCAN", "program": "dft", "energy_above_hull_meV_per_atom": 46, "magnetic_order": "none"}, "notes_on_the_results": {"notes": ["The gradients are for atoms at rest. Vzz is the tensor's principal value of largest size, in 10²¹ V/m², and η its asymmetry. C_Q is the size of eQVzz/h, for ¹¹⁵In, which has spin 9/2 and Q = +772 mb (Stone, IAEA, INDC(NDS)-0833, 2021). A site's number counts its element's sites in the structure's order. None is given as a value, since a gradient at In didn't settle.", "The gradient at In1 didn't settle, since its Vzz of about −1.60 changes by 0.42 on a coarser mesh of k-points.", "The gradient at In2 didn't settle, since its Vzz of about +0.12 changes by 1.09 on a coarser mesh of k-points.", "The gradient at In3 didn't settle, since its Vzz of about +0.53 changes by 0.80 on a coarser mesh of k-points.", "At In4, Vzz = −1.80 along c and η = 0.34, so ¹¹⁵In has C_Q = 33.5 MHz and its highest NQR line at 5.53 MHz. A coarser mesh of k-points changes it by 23%.", "The gradient at In5 didn't settle, since its Vzz of about −1.05 changes by 0.55 on a coarser mesh of k-points.", "By Löwdin's projections, In4's p orbital along the axis of Vzz holds 0.60 electrons, and the two across it 0.62 each on average. These counts move charge from anions to cations, so they compare only between sites with like neighbours, and to about 0.03 electron. In our tests an imbalance of under 0.2 electron followed the gradient poorly.", "Vzz at other sites: Zn −0.55, Sn −2.42. Vzz at Zn is unsure, since it changes much with the k-points.", "At another element's site that isn't called unsure, a coarser mesh of k-points may change the gradient by up to a quarter, or by 0.04 × 10²¹ V/m² where it is small."]}, "run_times": {"this_property": ["r²SCAN single point with electric field gradients (16 atoms, 490 k-points): 15 s on 16 vCPUs (AMD EPYC).", "r²SCAN single point with electric field gradients (16 atoms, 200 k-points): 44 s on 4 vCPUs (Intel Xeon).", "r²SCAN single point (16 atoms, 500 k-points): 48 s on 16 vCPUs (Intel Xeon).", "Together these used 20 vCPU-minutes."]}}